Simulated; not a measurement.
{"formula": "Rb3H2(BH4)", "space_group": "Cmc2_1", "property": "Bader charges", "method": {"name": "r²SCAN, with Bader's analysis of the density", "program": "our DFT code", "known_error": "In our tests on over 100 crystals, our DFT code's and VASP's mean charges of an element differed by 0.01 e in the median, and by about 0.3 e at most, in perchlorates, where our DFT code's match a calculation with all the electrons."}, "notes": ["Sites are numbered by element in the order of the structure's list, and are given only where an element's atoms differ by 0.05 e or more.", "A Bader charge is not an oxidation state: in a salt it's usually smaller, and in an alloy it also counts how the atoms share the space.", "Our own script averages the atoms' charges, and gives any maximum of the density on a bond between two like atoms of a non-metal or metalloid to those atoms.", "The remaining notes are on the crystal's structure and ground state.", "The gap in r²SCAN is typically 20 to 30% too narrow, by our tests."], "structure": {"cell": {"a": 12.436, "b": 8.317, "c": 7.564}, "sites": [["Rb", "4a", 0, 0.0211, 0], ["Rb", "8b", 0.1844, 0.413, 0.4262], ["B", "4a", 0, 0.335, 0.7619], ["H", "4a", 0, 0.3615, 0.9207], ["H", "4a", 0, 0.4628, 0.6814], ["H", "8b", 0.0807, 0.2571, 0.7251], ["H", "8b", 0.1675, 0.1152, 0.2421]], "relaxed_in": "r²SCAN", "starting_structure": "a calculated one from the Alexandria database"}, "values": {"mean_charges_e": {"Rb": 0.81, "B": 1.78, "H": -0.7}, "charges_of_unlike_sites_e": {"H1": -0.66, "H2": -0.67, "H3": -0.67, "H4": -0.78}, "mean_basin_volumes_Å3": {"Rb": 31.0, "B": 3.9, "H": 15.7}}, "ground_state": {"method": "r²SCAN", "program": "our DFT code", "energy_above_hull_meV_per_atom": 26, "magnetic_order": "none"}, "notes_on_the_results": {"notes": ["The basins leave out 2% of the cell, where the density is under 0.001 electrons per bohr³."]}, "run_times": {"this_property": ["Our DFT code, r²SCAN single point with Bader charges (20 atoms, 5×5×5 k-mesh): 12 s on 16 vCPUs (Intel Xeon)."]}}